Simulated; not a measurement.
{"formula": "CaAcOsO6", "space_group": "P312", "property": "magnetic ground state among collinear orders", "method": {"name": "r²SCAN", "program": "dft", "known_error": "On oxides and halides that come out as metals without a U in our tests, it told rightly whether a magnet has a net moment or is an antiferromagnet in 25 of 44, and gave moments to 32 of 38 that have no magnetic order."}, "notes": ["The moments are spins alone, and a site's is that within a sphere whose radius is about 0.4 of its atom's shortest bond. That holds only a third to three quarters of a 4d or 5d ion's spin.", "The values with spin–orbit coupling rest on a further run, with no atom moved and the spins started along c. All the others leave it out.", "The polarisation is averaged over about 0.1 eV.", "Without a U, r²SCAN can turn an insulating oxide or halide with moments into a metal.", "The magnetic orders were compared without spin–orbit coupling, which is strong on Os, and can change which is lowest.", "r²SCAN can give a metal moments that are too large, or that the real one lacks, and can choose the wrong order."], "caution": "Some of these results are doubtful; see the notes after them.", "values": {"magnetic_order": "ferromagnetic", "kind_of_order_is_decided_in_this_method": true, "net_moment_μB_per_formula_unit": 1.0, "magnetisation_T": 0.085, "site_moments_μB": {"Os": 0.45}, "spin_polarisation_at_fermi_level_percent": 100, "whole_band_gap_of_the_insulating_spin_eV": 1.7, "with_spin_orbit": {"sizes_of_spin_moments_μB": {"Os": 0.42}, "net_spin_moment_μB_per_formula_unit": 0.93}, "without_it_on_the_same_k_points": {"sizes_of_spin_moments_μB": {"Os": 0.45}, "net_spin_moment_μB_per_formula_unit": 1.0}, "list_of_orders": [{"order": "parallel spins", "energy_meV_per_magnetic_atom": 0}, {"order": "spins opposed in none of the Os–Os pairs at 5.15 Å and 1/3 at 5.56 Å", "energy_meV_per_magnetic_atom": 13.8}, {"order": "spins opposed in none of the Os–Os pairs at 5.15 Å and 2/3 at 5.56 Å", "energy_meV_per_magnetic_atom": 27}, {"order": "spins opposed in all of the Os–Os pairs at 5.15 Å and none at 5.56 Å", "energy_meV_per_magnetic_atom": 36}]}, "structure": {"cell": {"a": 5.555, "c": 5.151}, "sites": [["Ca", "1a", 0, 0, 0], ["Ac", "1d", "1/3", "2/3", 0.5], ["Os", "1e", "2/3", "1/3", 0], ["O", "6l", 0.388, 0.0564, 0.7902]], "relaxed_in": "r²SCAN", "starting_structure": "a calculated one from the Alexandria database"}, "ground_state": {"method": "r²SCAN", "program": "dft", "energy_above_hull_meV_per_atom": 33}, "notes_on_the_results": {"notes": ["By their coarse meshes of k-points, the list's energies can be several meV off.", "This is the lowest state found from eight collinear starts. The list's distances and energies, per Os, are from rougher runs with fewer k-points, on the structure relaxed from parallel spins. With the two compared states relaxed and with the full k-points, the best other state of short period (spins opposed in none of the pairs at 5.15 Å and 2/3 at 5.56 Å) lies 15.4 meV per Os higher. An order that turns over less often, as with two layers up and two down, or unevenly, as with one spin in four, lies closer to parallel spins, at +13.8 meV per Os in the rougher runs, but isn't counted as the best other state. The list leaves out further states, from +48 up.", "The Os ions lie on a symmetry axis and, by a rough count from the net moment, may have their d level partly filled. Uniform strains that split it led to no clearly lower state, but no run started from a Jahn–Teller distortion that alternates from ion to ion. So r²SCAN could have missed a gap that needs such a distortion, or an order of the orbitals or charges.", "It is a half-metal, with its gap in the minority spin.", "Spin–orbit coupling takes the ground state's density of states at the Fermi level from 0.55 to 0.43 per eV per atom."]}}